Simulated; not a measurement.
{"formula": "Lu2Nb2O7", "space_group": "Fd-3m", "property": "orbital make-up of the electronic states", "method": {"name": "r²SCAN, with Löwdin's projections of the states", "program": "our DFT code", "known_error": "In our tests on 61 crystals, our DFT code and VASP agreed within 0.05 eV on a centre and 1 point on a share nine times in ten, but another choice of orbitals often changes a share by 10 to 60% of itself, and typically moves a centre by 0.1 eV, or by 0.3 for an early metal's d and 0.7 for a metal's p."}, "notes": ["Our DFT code projects the states on free atoms' orbitals, made orthogonal by Löwdin's method, and our own script averages over energy, so counts and shares are approximate.", "A shell's centre is the mean energy of the middle 80% of its filled states, over all its element's atoms, and its marks are the means around their 10% and 90% points. Its count includes its share of the bonds, so a formally empty shell has one too.", "What a shell has below the lowest energy that is counted, as in the 2s bands of N, O and F, is left out, so its count can be short.", "Energies are from the Fermi level, and states are counted down to −12 eV. A shell may have gaps between its marks, so its centre is a mean and needn't be a level. Weight in a distant band can pull a mark far out, and the centre too.", "Densities of states are of both spins, and are converged to about 5%, except beside narrow peaks and in dips. Those at the Fermi level are averaged over about 0.1 eV, so beside a steep edge they take in its tail.", "The rest of the states lies in shells that aren't named, such as most elements' outer s, or in no orbital, as between the atoms. Most metals' empty p shells aren't projected on, so their neighbours' counts and shares take in part of that weight.", "The d shell of Lu is wide enough to take in part of the neighbours' states, so its weight in the filled states and at the Fermi level can be too high.", "r²SCAN puts Lu's filled 4f levels too high, so their centre is too shallow.", "These states are calculated without spin–orbit coupling, which would split Lu 4f.", "The remaining notes are on the crystal's structure and ground state.", "Without a U, r²SCAN can turn an insulating oxide or halide with moments into a metal.", "r²SCAN can give a metal moments that are too large, or that the real one lacks, and can choose the wrong order."], "caution": "The crystal's structure or ground state is in some doubt; see the notes after the results.", "structure": {"origin_choice": 2, "cell": {"a": 10.206}, "sites": [["Lu", "16c", 0, 0, 0], ["Nb", "16d", 0.5, 0.5, 0.5], ["O", "8a", 0.125, 0.125, 0.125], ["O", "48f", 0.4039, 0.125, 0.125]], "relaxed_in": "r²SCAN", "starting_structure": "a calculated one from the Materials Project"}, "values": {"filled_shells": {"Lu 5d": {"electrons_per_atom": 1.1, "centre_eV": -6.29, "lower_mark_eV": -7.9, "upper_mark_eV": -4.3}, "Lu 4f": {"electrons_per_atom": 14.0, "centre_eV": -5.24, "lower_mark_eV": -5.7, "upper_mark_eV": -4.7}, "Nb 4d": {"electrons_per_atom": 2.7, "centre_eV": -5.61, "lower_mark_eV": -8.1, "upper_mark_eV": -0.5}, "O 2p": {"electrons_per_atom": 4.9, "centre_eV": -5.76, "lower_mark_eV": -7.8, "upper_mark_eV": -3.9}}, "states_at_the_fermi_level_per_eV_per_atom": 0.035, "mean_states_per_eV_per_atom_in_ranges_from_the_fermi_level": {"−1.5 to 0 eV": 0.12, "−0.3 to 0 eV": 0.11, "0 to 0.3 eV": 0.055, "0 to 1.5 eV": 0.52}, "shares_at_the_fermi_level_percent": {"Nb 4d": 84, "O 2p": 10, "Lu 5d": 2, "the rest": 5}, "states_at_the_fermi_level_per_eV_per_atom_of_its_element": {"Lu 5d": 0.004, "Lu 4f": 0.0, "Nb 4d": 0.16, "O 2p": 0.005}}, "ground_state": {"method": "r²SCAN", "program": "our DFT code", "energy_above_hull_meV_per_atom": 89, "magnetic_order": "antiferromagnetic"}, "notes_on_the_results": {"notes": ["Within 1.5 eV of the Fermi level the density of states, per eV and atom and averaged over about 0.1 eV, is highest (0.82) at +0.55 eV. Within 1.5 eV of the Fermi level it is lowest (0.017) at the lower end of that range.", "The remaining notes are on the crystal's structure and ground state.", "In its magnetic order, a distortion strains the crystal by up to 0.4% and shifts atoms by up to 0.01 Å, which is averaged out in the structure that is given."]}, "run_times": {"this_property": ["Our DFT code, r²SCAN single point with density of states (22 atoms, 7×7×7 k-mesh, 13×13×13 k-mesh for the density of states, spin-polarised): 3.8 min on 16 vCPUs (AMD EPYC)."]}}